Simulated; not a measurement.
{"formula": "TiNbMnFe", "space_group": "F-43m", "property": "plasma frequency and Fermi velocity", "method": {"name": "r²SCAN", "program": "The DFT code and BoltzTraP2 26.3.1", "known_error": "In our tests on 28 metals, its plasma frequencies missed the measured ones by 13% in the median and were mostly too high, most of all in the magnets Fe and FeSn, at 1.7 and 2.6 times the measured."}, "notes": ["BoltzTraP2 interpolated the bands from 2024 irreducible k-points. The sums over the Fermi surface are at 300 K, without spin–orbit coupling. The plasma frequency is Drude's, unscreened. All electrons are taken to have one mean free path λ, which isn't calculated. Correlations that make electrons heavier are left out.", "The remaining notes are on the crystal's structure and ground state.", "r²SCAN puts the magnetic metals Cr, Fe and Co too low in energy beside many of their compounds, so one that has been made can seem unstable, most of all where that element is among its competing phases."], "values": {"plasma_frequency_eV": 3.68, "rms_fermi_velocity_1e5_m_per_s": 4.93, "resistivity_times_mean_free_path_1e-16_ohm_m2": 19.3}, "structure": {"cell": {"a": 5.996}, "sites": [["Ti", "4a", 0, 0, 0], ["Nb", "4b", 0.5, 0.5, 0.5], ["Mn", "4c", 0.25, 0.25, 0.25], ["Fe", "4d", 0.75, 0.75, 0.75]], "relaxed_in": "r²SCAN", "starting_structure": "a calculated one from the Alexandria database"}, "ground_state": {"method": "r²SCAN", "program": "dft", "energy_above_hull_meV_per_atom": 54, "magnetic_order": "none"}, "notes_on_the_results": {"notes": ["On their own k-mesh, these sums have 0.29 states per eV and atom at the Fermi level."]}, "run_times": {"this_property": ["r²SCAN single point with band energies, 8 runs (4 atoms, 9×9×9 k-mesh): from 8 s (bands at 56 k-points) to 21 s (bands at 816 k-points) on 4 vCPUs (AMD EPYC), summing to 1.7 min.", "r²SCAN single point with band energies (4 atoms, 9×9×9 k-mesh, bands at 2,024 k-points): 13 s on 16 vCPUs (AMD EPYC).", "BoltzTraP2, band interpolation and Boltzmann transport, 5 runs (4 atoms, 4 bands): from 7 s (145 irreducible k-points) to 72 s (2,024 irreducible k-points) on 4 vCPUs (AMD EPYC), summing to 1.9 min.", "Together these used 18 vCPU-minutes."]}}